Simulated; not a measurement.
{"formula": "SrHgNpI6", "space_group": "P312", "property": "refractive index and optical absorption", "method": {"name": "r²SCAN+rVV10 by independent particles, moved to HSE06's gap, without excitons, local fields, phonons or spin–orbit coupling", "program": "dft", "known_error": "In our test on PbTe, whose gap spin–orbit coupling nearly closes, this method falsely made it a solar cell of 28% efficiency."}, "notes": ["Spin–orbit coupling, which is left out, splits a partly filled f shell, and may change the gap and this spectrum markedly.", "The onsets share the error of HSE06's gap. We have no test on such magnets, and in our tests on four magnetic dioxides of actinides HSE06 missed the measured gap by 0.3 eV on average.", "The remaining notes are on the crystal's structure and ground state.", "A partly filled 5f shell has several states in r²SCAN, and a calculation can end in one that is up to 0.1 eV per atom above the lowest, with another gap and another ranking of the magnetic orders.", "The ground state's moments on neptunium are the spins alone, without the orbital moments that spin–orbit coupling brings. The real moments on neptunium, and their order, may be quite different, or they may vanish.", "r²SCAN puts the filled 5f levels of neptunium too high and the empty ones too low, so the real gap may be much wider than r²SCAN's, as it was by 1.5 to 2 eV in our tests of three dioxides.", "The ground state's band edges weren't searched for again with spin–orbit coupling, so its gap with that may be too wide. The ground state's two gaps alone don't show whether spin–orbit coupling has inverted the bands.", "With spin–orbit coupling a gap in r²SCAN+rVV10 is usually too narrow, unless the bands are inverted, so it needn't be nearer the real one than the gap without.", "r²SCAN+rVV10 can choose the wrong magnetic order, or give one to a crystal that really has none."], "caution": "Some of these results are doubtful; see the notes after them.", "structure": {"cell": {"a": 8.065, "c": 7.394}, "sites": [["Sr", "1a", 0, 0, 0], ["Hg", "1d", "1/3", "2/3", 0.5], ["Np", "1e", "2/3", "1/3", 0], ["I", "6l", 0.357, 0.0387, 0.7587]], "relaxed_in": "r²SCAN+rVV10", "starting_structure": "a calculated one from the Alexandria database"}, "values": {"refractive_index_at_long_wavelengths": 2.65, "electronic_permittivity": 7.02, "refractive_index_at_589_nm": 2.31, "refractive_index_at_589_nm_by_polarisation": {"across c": 2.31, "along c": 2.32}, "birefringence_at_long_wavelengths": 0.008, "birefringence_at_589_nm": 0.008, "abbe_number": null, "onset_of_direct_absorption_at_1_per_μm_eV": 0.7, "onset_above_band_gap_eV": 0.14, "onset_of_direct_absorption_at_10_per_μm_eV": 0.84, "direct_absorption_at_589_nm_per_μm": 2.5, "efficiency_of_an_ideal_solar_cell_0.5_μm_thick_by_direct_absorption_percent": 10.8}, "ground_state": {"method": "r²SCAN+rVV10", "program": "dft", "energy_above_hull_meV_per_atom": 138, "magnetic_order": "antiferromagnetic"}, "notes_on_the_results": {"notes": ["Spin–orbit coupling takes much of r²SCAN+rVV10's gap, so this spectrum, which lacks it, may be far from the real one.", "Every transition is moved up by 0.33 eV, which makes the least direct gap 0.70 eV, as in HSE06. The band gap in HSE06 is 0.57 eV, and without phonons nothing is absorbed between the two.", "The transition across r²SCAN+rVV10's least direct gap is weak: its Kane energy 2|p|²/m is 0.02 eV, as a mean over polarisations (0.02 across c and 0.00 along c). That is summed over the 2 transitions within about 0.03 eV of the lowest. No transition at that point up to 3.0 eV higher has a mean Kane energy of 1 eV.", "The polarisations' onsets lie close together: their spread, from where one reaches 1 per μm to where all do, is 0.02 eV.", "Up to 8 eV, the mean ε₂, smoothed by 0.1 eV, has 6 peaks, of which the lowest in energy and the most prominent are 11 at 0.9 eV, 3.2 at 4.3 eV, 4.1 at 5.4 eV and 5.6 at 7.0 eV.", "Light of 589 nm lies above the direct gap, so the index there is the real part of a complex one, which we haven't tested and which can change fast with the wavelength. The mean index doesn't rise from 656 nm to 486, where it is 2.23 and 2.12, so it has no Abbe number.", "Sunlight (AM1.5G) offers 64.0 mA/cm² above the band gap of 0.57 eV, of which a film 500 nm thick on a mirror, with no reflection at its front, absorbs 40.4 by direct transitions. With only the radiative loss of a perfect absorber with that gap, a film's efficiency would be 10.8%.", "In a magnet one shift for all transitions is crude, and those within an ion's own shell, which colour many such crystals, are missing. With Np, spin–orbit coupling could lower the edge by anything from almost nothing to about 1.2 eV, and no value from this spectrum is corrected for that. If p, d or f levels of Hg, Np and I form a band edge, spin–orbit coupling mixes them, which can brighten a weak or forbidden transition, though not one that parity forbids. r²SCAN+rVV10 misplaces the f levels of Np, so the transitions from or to them are unreliable.", "Where absorption is strong near so narrow a direct gap, a small error in that gap changes the index greatly, even at long wavelengths. So the index, the permittivity and any birefringence may be far off.", "The remaining notes are on the crystal's structure and ground state.", "The crystal's relaxation moved far from the starting structure.", "The crystal's strongest bonds, judged by their lengths, formed layers before its relaxation, and now form a three-dimensional network."]}, "run_times": {"this_property": ["HSE06 single point with band energies, 3 runs (18 atoms, 12 k-points, bands at 3 k-points, spin-polarised): 13 to 19 min each on 32 vCPUs (Intel Xeon), summing to 50 min.", "PBEsol+U single point, 2 runs (18 atoms, 4 k-points, spin-polarised): 24 to 44 s each on 4 vCPUs (Intel Xeon).", "PBEsol+U search for the lowest filling of the orbitals (18 atoms, 4 k-points, spin-polarised, light settings): 35 s on 4 vCPUs (Intel Xeon).", "r²SCAN+rVV10 single point with independent-particle optics, 2 runs (18 atoms, 75 k-points, spin-polarised): 5.2 min (1 k-point for the optics, 60 empty bands) and 63 min (170 empty bands, k·p interpolation between the k-points) on 16 vCPUs (Intel Xeon).", "Together these used 45 vCPU-hours."]}}